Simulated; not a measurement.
{"formula": "Li2CaNpSe4", "space_group": "P2/m", "property": "magnetic ordering temperature, exchange couplings and magnons", "method": {"name": "r²SCAN fit to collinear orders' energies, with a classical Monte Carlo", "program": "The DFT code and UppASD 6.0.2", "known_error": "Our tests had too few crystals with such spins to give its error."}, "notes": ["The couplings are from the energies of collinear orders, with the relaxed crystal held. 20 runs were made, in cells of up to 32 atoms. The k-meshes have 18 to 36 points.", "The Curie–Weiss temperature is much rougher than an ordering temperature, and can have the wrong sign where couplings compete.", "With the same couplings, quantum spins S would have mean-field and Curie–Weiss temperatures (S + 1)/S times as large as these classical ones.", "The remaining notes are on the crystal's structure and ground state.", "A partly filled 5f shell has several states in r²SCAN, and a calculation can end in one that is up to 0.1 eV per atom above the lowest, with another gap and another ranking of the magnetic orders.", "The ground state's moments on neptunium are the spins alone, without the orbital moments that spin–orbit coupling brings. The real moments on neptunium, and their order, may be quite different, or they may vanish.", "r²SCAN puts the filled 5f levels of neptunium too high and the empty ones too low, so the real gap may be much wider than r²SCAN's.", "With spin–orbit coupling a gap in r²SCAN is usually too narrow, so it needn't be nearer the real one than the gap without.", "r²SCAN can choose the wrong magnetic order, or give one to a crystal that really has none."], "caution": "Some of these results are doubtful; see the notes after them.", "structure": {"cell": {"a": 6.864, "b": 4.129, "c": 7.107, "beta": 109.56}, "sites": [["Li", "1a", 0, 0, 0], ["Li", "1f", 0, 0.5, 0.5], ["Ca", "1e", 0.5, 0.5, 0], ["Np", "1g", 0.5, 0, 0.5], ["Se", "2m", 0.2493, 0, 0.7375], ["Se", "2n", 0.2464, 0.5, 0.2581]], "relaxed_in": "r²SCAN", "starting_structure": "a calculated one from the Alexandria database"}, "values": {"neel_temperature_K": null}, "ground_state": {"method": "r²SCAN", "program": "dft", "energy_above_hull_meV_per_atom": 14, "magnetic_order": "antiferromagnetic"}, "notes_on_the_results": {"notes": ["The fit is too poor for any of the figures below to be given as a value. Such a misfit comes from couplings of more than two spins, from orbitals that are filled differently in different orders, or from longer couplings than could be fitted.", "They are fitted to E = −Σ J e·e over pairs of unit vectors, so a positive J favours parallel spins. There are 7 couplings, out to 8.3 Å, which take in those of longer bonds. Of the couplings, 6 are too small to tell from none, and taken as none. The fit misses the energies by 27 meV per spin, where those energies span 140 meV per spin. The spins are Np 3.0 μB, by the orders' net moments. Spin–orbit coupling is left out, and the functional describes the f moments of Np badly, so what follows may be far from the truth.", "The chief couplings in meV, each with the first atom's number of such neighbours: Np–Np +23.0 (2 at 8.26 Å).", "All of one atom's couplings add up to: Np +46.0 meV.", "In the model this order is stable against every small turn, so no spiral, canting or other order lies lower.", "In a classical Monte Carlo (UppASD) it orders at 3.6 K, against 178 K in mean field. Its couplings of over a twentieth of the strongest join the spins only into chains. The Monte Carlo's figure then rests on what little holds the order together, and on the shape of the sample that was simulated, so it isn't given as a value. Whether and where the real crystal orders would also depend on quantum fluctuations and on the anisotropy, which is left out. The Curie–Weiss temperature is +178 K for these classical spins.", "Magnons, by UppASD's linear spin-wave theory without anisotropy: their band is 59 meV wide, and the long waves depend too much on distant couplings to be settled."]}, "run_times": {"this_property": ["r²SCAN single point, 14 runs (16 atoms, spin-polarised): from 2.5 min (30 k-points) to 12 min (36 k-points) on 4 vCPUs (Intel Xeon), summing to 1.9 h.", "r²SCAN single point, 6 runs (32 atoms, 18 k-points, spin-polarised): 35 s to 9.1 min each on 16 vCPUs, summing to 36 min.", "UppASD, classical Heisenberg Monte Carlo temperature scan with the model's ground state and spin waves (2 spins and 2 couplings per cell, supercells of some thousands of spins): 29 s on 16 vCPUs (AMD EPYC).", "Together these used 17 vCPU-hours."]}}